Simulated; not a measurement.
{"formula": "SbPO2Cl6", "space_group": "P2_1/c", "property": "refractive index and optical absorption", "method": {"name": "r²SCAN+rVV10 by independent particles, moved to HSE06's gap, without excitons, local fields, phonons or spin–orbit coupling", "program": "dft", "known_error": "In our tests on three crystals of molecules or rare-gas atoms the refractive index was 6 to 9% too high, partly because their relaxed cells are denser than the measured ones."}, "notes": ["If p, d or f levels of Sb form a band edge, spin–orbit coupling mixes them, which can brighten a weak or forbidden transition, though not one that parity forbids, and can shrink the spread between polarisations.", "The onsets rest on HSE06's gap, which is too narrow in such crystals, and leave out excitons, which lower a real edge and so take back much of that error, or reverse it. In our two tests, that gap lay 0.3 and 0.4 eV above the measured edge of absorption.", "The remaining notes are on the crystal's structure and ground state.", "In a crystal of molecules, the gap in r²SCAN+rVV10 was typically 35 to 45% narrower than by G₀W₀ in our tests."], "structure": {"cell": {"a": 8.545, "b": 11.162, "c": 10.818, "beta": 108.53}, "sites": [["Sb", "4e", 0.1941, 0.0399, 0.2338], ["P", "4e", 0.1972, 0.5978, 0.4558], ["O", "4e", 0.0184, 0.6242, 0.3815], ["O", "4e", 0.228, 0.4981, 0.5555], ["Cl", "4e", 0.0406, 0.6374, 0.7105], ["Cl", "4e", 0.1351, 0.0936, 0.4233], ["Cl", "4e", 0.2955, 0.7498, 0.5372], ["Cl", "4e", 0.3183, 0.2217, 0.2169], ["Cl", "4e", 0.3192, 0.5533, 0.3349], ["Cl", "4e", 0.4463, 0.5554, 0.8375]], "relaxed_in": "r²SCAN+rVV10", "starting_structure": "a calculated one from the Materials Project"}, "values": {"refractive_index_at_long_wavelengths": 1.75, "electronic_permittivity": 3.05, "refractive_index_at_589_nm": 1.78, "refractive_index_at_589_nm_by_polarisation": {"at 41° from c": 1.74, "at 23° from a": 1.79, "along b": 1.81}, "birefringence_at_long_wavelengths": 0.067, "birefringence_at_589_nm": 0.075, "abbe_number": 29, "onset_of_direct_absorption_at_1_per_μm_eV": 3.88, "onset_above_band_gap_eV": 0.12, "onset_of_direct_absorption_at_10_per_μm_eV": 4.46, "direct_absorption_at_589_nm_per_μm": 0, "efficiency_of_an_ideal_solar_cell_0.5_μm_thick_by_direct_absorption_percent": 0.2}, "ground_state": {"method": "r²SCAN+rVV10", "program": "dft", "energy_above_hull_meV_per_atom": 0, "magnetic_order": "none"}, "notes_on_the_results": {"notes": ["Every transition is moved up by 0.93 eV, which makes the least direct gap 3.75 eV, as in HSE06. That is also its band gap.", "The transition across r²SCAN+rVV10's least direct gap, at Γ, is weak: its Kane energy 2|p|²/m is 0.15 eV, as a mean over polarisations. No transition at that point up to 3.0 eV higher has a mean Kane energy of 1 eV.", "Some polarisation reaches 1 per μm at 3.77 eV, and at 4.03 eV all of them do, a spread of 0.26 eV. The first polarisation lies along b and the last perpendicular to the ab plane, 90° apart.", "Up to 11 eV, the mean ε₂, smoothed by 0.1 eV, has peaks of 1.1 at 4.8 eV, 2.7 at 8.0 eV and 4.5 at 10.0 eV."]}, "run_times": {"this_property": ["HSE06 single point with band energies (40 atoms, 6 k-points, bands at 7 k-points): 47 s on 32 vCPUs (Intel Xeon).", "r²SCAN+rVV10 single point with independent-particle optics (40 atoms, 20 k-points, 326 bands, k·p interpolation between the k-points): 57 s on 16 vCPUs (AMD EPYC).", "r²SCAN+rVV10 single point with independent-particle optics (40 atoms, 20 k-points, 1 k-point for the optics, 79 empty bands): 1.7 min on 16 vCPUs (Intel Xeon).", "Together these used 67 vCPU-minutes."]}}